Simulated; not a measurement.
{"formula": "Li2CuF5", "space_group": "C2/c", "property": "magnetic ordering temperature, exchange couplings and magnons", "method": {"name": "r²SCAN fit to collinear orders' energies, with a classical Monte Carlo", "program": "The DFT code and UppASD 6.0.2", "known_error": "Our tests had too few crystals with such spins to give its error."}, "notes": ["The couplings are from the energies of collinear orders, with the relaxed crystal held. 16 runs were made, in cells of up to 32 atoms. The k-meshes have 30 to 60 points.", "The Curie–Weiss temperature is much rougher than an ordering temperature, and can have the wrong sign where couplings compete.", "With the same couplings, quantum spins S would have mean-field and Curie–Weiss temperatures (S + 1)/S times as large as these classical ones.", "The remaining notes are on the crystal's structure and ground state.", "r²SCAN can choose the wrong magnetic order, or give one to a crystal that really has none."], "caution": "Some of these results are doubtful; see the notes after them.", "values": {"neel_temperature_K": null}, "structure": {"cell": {"a": 9.949, "b": 5.015, "c": 6.945, "beta": 112.01}, "sites": [["Li", "8f", 0.1373, 0.4766, 0.2294], ["Cu", "4a", 0, 0, 0], ["F", "4e", 0, 0.8353, 0.25], ["F", "8f", 0.0811, 0.3225, 0.4557], ["F", "8f", 0.183, 0.1442, 0.1431]], "relaxed_in": "r²SCAN", "starting_structure": "a calculated one from the Materials Project"}, "ground_state": {"method": "r²SCAN", "program": "dft", "energy_above_hull_meV_per_atom": 5, "magnetic_order": "antiferromagnetic"}, "notes_on_the_results": {"notes": ["This fit gave KCuF₃ five times its measured temperature, so with spins on Cu none of the figures below is given as a value.", "They are fitted to E = −Σ J e·e over pairs of unit vectors, so a positive J favours parallel spins. There are 7 couplings, out to 6.9 Å, which take in those of longer bonds. Of the couplings, 2 are too small to tell from none, and taken as none. The fit misses the energies by 0.05 meV per spin, where those energies span 35 meV per spin. The spins are Cu 2.0 μB, by the orders' net moments.", "The chief couplings in meV, each with the first atom's number of such neighbours and how their spins lie: Cu–Cu −16.3 (2 at 3.47 Å, opposed), +0.15 (2 at 5.02 Å, parallel), +0.21 (4 at 5.49 Å, parallel), +0.11 (2 at 5.57 Å, opposed), −0.27 (4 at 6.10 Å, opposed).", "All of one atom's couplings add up to: Cu +34.6 meV. In such a sum each counts as positive where it favours this order. In the model, parallel spins lie 33 meV per spin above this order, with the structure held.", "In the model this order is stable against every small turn, so no spiral, canting or other order lies lower.", "In a classical Monte Carlo (UppASD) it orders at 42 K, against 134 K in mean field. The Curie–Weiss temperature is −125 K for these classical spins.", "Magnons, by UppASD's linear spin-wave theory without anisotropy: their band is 35 meV wide, and long waves travel at 18 km/s in the fastest direction and 3.2 in the slowest.", "The remaining notes are on the crystal's structure and ground state.", "The crystal's relaxation began in space group P-1 with 16 atoms in the primitive cell, and ended within 0.03 Å of the higher symmetry of space group C2/c.", "Without a U, the gap in r²SCAN of a compound with moments on an open d shell can be several times too narrow."]}, "run_times": {"this_property": ["r²SCAN single point, 16 runs (spin-polarised): from 8 s to 26 s (both of those: 32 atoms, 36 k-points) on 16 vCPUs, summing to 3.7 min.", "UppASD, classical Heisenberg Monte Carlo temperature scan with the model's ground state and spin waves (4 spins and 28 couplings per cell, supercells of some thousands of spins): 24 s on 16 vCPUs (Intel Xeon).", "Together these used 66 vCPU-minutes."]}}